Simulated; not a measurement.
{"fragment": "CHCHCHCHC", "formula": "C5H4", "face": "hexagonal MoSi₂(10-11)", "about": "Part of a network of reactions for the thermal atomic layer deposition of MoSi2 on itself. The slab was cut from the crystal at rev-vdW-DF2's lattice (a = 4.612, c = 6.600 Å), and is 6.8 Å thick, with its lowest 45% of atoms held and Si outermost. In rev-vdW-DF2 it had the lowest surface energy, by only 0.7%, of 24 endings of 6 low-index faces that aren't polar, each in its smallest cell, at chemical potentials midway between those of the film's equilibria with its two neighbouring solids. In rev-vdW-DF2's tests of this slab with Cl, CO and an adatom, a finer k-mesh than the energies' moved an energy of adsorption by up to 0.02 eV (1.5%), a wider cell (where the site was the same) by 0.02 eV (1.3%), and more held layers by 0.03 eV (2.0%), where the percentages are of those energies' mean size. The solid MoSi2 of a cycle's reactions is the usual form, against which this one's static energy is +0.028 eV an atom in rev-vdW-DF2. The film is taken to be this form of the crystal, though it may grow in another, or be amorphous.", "method": "Plane-wave PAW DFT. rev-vdW-DF2 made the structures and vibrations, from starts that learned potentials proposed, and r²SCAN+rVV10, optB88-vdW and RPBE are single points on those structures. optB88-vdW is close kin to rev-vdW-DF2, so their agreement shows little, and RPBE has no dispersion, so it binds large fragments too weakly. A star marks what is adsorbed. Each fragment is alone in its cell on a clean face, where a film that grows is crowded and rough. Energies are electronic, with no zero-point energy unless they say so. The slab is Mo18Si42, with its lowest 27 atoms held, in a cell of 1.07 nm² by 22.5 Å, with a dipole correction. Its k-mesh is 2×2 shifted for structures and 3×3 for energies, which are extrapolated from a Gaussian smearing of 0.2 eV. Each energy had a search for lower electronic states. rev-vdW-DF2's also tested for a magnet, and the other methods have spin only where it found one. Free molecules and solids were relaxed in rev-vdW-DF2 too, in cells and meshes of their own, and each method has one cutoff for them and the slab. Atoms count as bonded within 1.22 times the sum of their covalent radii plus 0.1 Å, and hollows of different stacking aren't told apart. Wavenumbers are with the slab held still, so by the reduced mass the stretch of a bond to one of its atoms is too low, by up to about half where that atom is much the lighter.", "search": "The learned potential PET-MAD relaxed 112 starts, which were made by docking it at random sites. It then tried 96 changes to the lowest. Another learned potential relaxed 144 more starts. DFT relaxed 2 of the proposed structures.", "known_errors": ["Against 9 binding energies of H, O and small molecules on Ru, Rh and Ir, derived from measurements, the mean absolute error was 0.33 eV (29% of the mean size) in rev-vdW-DF2, 0.49 (43%) in r²SCAN+rVV10, 0.33 (29%) in optB88-vdW and 0.29 (25%) in RPBE. In rev-vdW-DF2, all of them were too strong. RPBE's error is mostly that of NH₃ and two alkanes, which it binds too weakly or not at all. In rev-vdW-DF2, 7 differences between them of over 0.2 eV (0.61 on average) were 25% off, and 100% had the right sign. So rev-vdW-DF2 missed our pass mark (0.2 eV and 25%, with differences under 50% off and 85% right in sign). Trends between faces are barely tested. No measured case had a halogen, a precursor or a large ligand, or was on Mo or a compound.", "A random 75 early fragments were searched again, about three times as hard and from another seed. In rev-vdW-DF2 that found a state over 0.1 eV lower (3% of a mean formation energy) in 6 of them, by at most 0.8 eV. The larger ones among them had had about 50 to 65 starts on PET-MAD, where later ones have 112."], "first_starts_that_became_something_else_on_PET-MAD": {"cyclo[CCHCHCHCH]*": 7, "cyclo[CH(C)CHCHCH]*": 2, "cyclo[CCH(CHCH)CH]*": 2, "CHCHCHCCH*": 2, "others": 1}, "formation_energy_eV": {"reaction": "5 CH4(g) → CHCHCHCHC* + 8 H2(g)", "rev-vdW-DF2": 4.98, "r²SCAN+rVV10": 5.59, "optB88-vdW": 4.93, "RPBE": 6.52, "range": "1.59 eV, 29% of their mean size (0.66 eV without RPBE)", "signs": "agree"}, "in_rev-vdW-DF2": {"bonded": "C to 1 Mo and 2 Si; C to 1 Mo; C to 2 Si", "bonds_to_the_slab_Å": {"C1–Si(s)": [1.88, 1.89], "C1–Mo(s)": [2.28], "C2–Mo(s)": [2.59], "C8–Si(s)": [1.94, 1.94]}, "own_bonds_Å": {"C1–C2": 1.41, "C2–H3": 1.1, "C2–C4": 1.46, "C4–H5": 1.09, "C4–C6": 1.36, "C6–H7": 1.1, "C6–C8": 1.48, "C8–H9": 1.1}, "bader_charge_e": -2.74, "bader_charges_e": {"C1": -1.51, "C2": -0.09, "H3": 0.04, "C4": -0.02, "H5": 0.02, "C6": -0.02, "H7": 0.03, "C8": -1.24, "H9": 0.04}, "work_function_eV": {"clean": 5.07, "with_it": 4.5}, "d_band_centre_of_the_bonded_atoms_when_clean_eV": -0.1, "largest_move_of_a_slab_atom_Å": 0.45, "wavenumbers_cm-1": "129 174 246 294 407 422 482 529 570 671 728 823 854 878 930 938 1033 1144 1217 1242 1373 1392 1567 2933 3010 3030 3071", "poses_and_their_eV_above_it_on_the_structures_mesh": [["C to 1 Mo and 2 Si; C to 1 Mo; C to 2 Si", 0.0], ["C to 1 Mo and 2 Si; C to 1 Mo; C to 2 Si", 0.21]], "structure_Å": "C1 0.00 0.00 0.58; C2 -1.05 -0.51 1.38; H3 -1.03 -1.58 1.61; C4 -1.92 0.29 2.22; H5 -2.57 -0.27 2.90; C6 -1.98 1.65 2.29; H7 -2.63 2.09 3.04; C8 -1.24 2.60 1.43; H9 -0.82 3.43 2.01; Mo(s) -1.37 -0.42 -1.19; Si(s) 1.12 -1.04 -0.52; Si(s) 0.09 1.85 0.23; Si(s) -2.12 3.45 -0.07"}, "run_times": ["a search for a fragment's poses with the learned potential PET-MAD (69 atoms): 819 s on 16 vCPUs (Intel Xeon).", "relaxations with a learned potential, and not DFT (69 atoms): 28 s on one shared H100.", "rev-vdW-DF2 relaxation of a slab, 3 runs (60 to 69 atoms): 35 to 108 s each on 16 vCPUs (AMD EPYC, Intel Xeon).", "rev-vdW-DF2 single point on a slab, with a search for lower electronic states, 3 runs (60 to 69 atoms): 17 to 491 s each on 16 vCPUs (AMD EPYC, Intel Xeon).", "r²SCAN+rVV10 single point on a slab, with a search for lower electronic states, 2 runs (60 to 69 atoms): 61 to 76 s each on 16 vCPUs (AMD EPYC).", "optB88-vdW single point on a slab, with a search for lower electronic states, 2 runs (60 to 69 atoms): 61 to 101 s each on 16 vCPUs (Intel Xeon).", "RPBE single point on a slab, with a search for lower electronic states, 2 runs (60 to 69 atoms): 34 to 45 s each on 16 vCPUs (Intel Xeon).", "rev-vdW-DF2 force constants of an adsorbate by finite differences in the DFT code, 2 runs (69 atoms): 205 to 880 s each on 16 vCPUs (AMD EPYC, Intel Xeon)."]}